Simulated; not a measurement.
{"formula": "HfZr3Fe4", "space_group": "P4/mmm", "property": "altermagnetism and spin splitting", "method": {"name": "r²SCAN", "program": "dft", "known_error": "Its classing of a given order agreed with a second analysis for all 137 antiferromagnets in our tests, so it is as sure as the calculated order and structure."}, "notes": ["The values leave out spin–orbit coupling.", "The remaining notes are on the crystal's structure and ground state.", "r²SCAN puts the magnetic metals Cr, Fe and Co too low in energy beside many of their compounds, so one that has been made can seem unstable, most of all where that element is among its competing phases.", "r²SCAN can give a metal moments that are too large, or that the real one lacks, and can choose the wrong order."], "structure": {"cell": {"a": 3.187, "c": 12.565}, "sites": [["Hf", "1a", 0, 0, 0], ["Zr", "1b", 0, 0, 0.5], ["Zr", "2g", 0, 0, 0.2487], ["Fe", "2h", 0.5, 0.5, 0.1232], ["Fe", "2h", 0.5, 0.5, 0.3744]], "relaxed_in": "r²SCAN", "starting_structure": "a calculated one from the Alexandria database"}, "values": {"is_altermagnet": false, "largest_spin_moment_within_a_sphere_μB": 1.41}, "ground_state": {"method": "r²SCAN", "program": "dft", "energy_above_hull_meV_per_atom": 118, "magnetic_order": "antiferromagnetic"}, "notes_on_the_results": {"notes": ["In the calculated order, spins are opposed in all of the Fe1–Fe1 pairs at 3.09 Å and in all of the Fe2–Fe2 pairs at 3.16 Å. An element's sites are numbered as they come in the structure. The real crystal's pattern can be another.", "It isn't an altermagnet, since an inversion takes one spin's atoms to the other's, which makes the two spins' bands the same at every k-point. None of the orders that were searched is one."]}}